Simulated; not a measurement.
{"formula": "La2MgNi4Sn3", "space_group": "P-4m2", "property": "relaxed structure and formation energy", "method": {"name": "r²SCAN", "program": "dft", "known_error": "On alloys and other crystals with few anions or none in our tests, it missed measured formation enthalpies by 0.05 eV per atom and volumes by 1.5% on average. Its competing phases and elements may have used any of our builds. Put on one zero, their energies agreed within 0.13 meV per atom in nine of ten, but about one magnetic run in fifty ended in another state."}, "notes": ["A learned potential took the relaxation's first steps, and DFT finished it. No distortion of lower symmetry was looked for, except any that an order of spins or orbitals brings, so the crystal may be unstable against one.", "The values with spin–orbit coupling rest on a further run, with no atom moved. All the others leave it out.", "The hull is built from a list of measured and predicted phases of these elements, in the same method. Most of those were relaxed by a learned potential and then loosely by DFT, which in a few left the potential's cell as it was.", "In our tests the cohesive energies of 22 transition metals missed by 0.4 eV per atom on average, and a compound carries its elements' errors in proportion.", "The states at the Fermi level are averaged over about 0.1 eV.", "A label such as Ni1 counts that element's sites, in the structure's order.", "Our list of phases has no other structure of this formula, so none was compared.", "r²SCAN puts grey tin, the reference for Sn, about 0.1 eV per atom too far below white tin, the metal (against the real difference in Mehl et al., arXiv:2010.07168). So a metal's formation energy can be about 0.1 eV too high for each Sn atom, as our fit to measured intermetallics also finds, with a wide scatter. That changes its energy above the hull only where elemental Sn is a competing phase."], "values": {"formation_energy_eV_per_atom": -0.502, "energy_above_hull_meV_per_atom": 25, "cohesive_energy_eV_per_atom": 4.3, "band_gap_eV": 0.0, "states_at_fermi_level_per_eV_per_atom": 0.65, "unenhanced_sommerfeld_coefficient_mJ_per_K2_per_mol_of_atoms": 1.54, "density_g_per_cm3": 7.36, "volume_Å3_per_atom": 20.14, "magnetic_order": "none", "formation_energy_with_spin_orbit_eV_per_atom": -0.503, "band_gap_with_spin_orbit_eV": 0.0, "states_at_fermi_level_with_spin_orbit_per_eV_per_atom": 0.66, "dimensions_of_bonding": 3, "is_polar": false, "nearest_neighbours_Å": {"Ni–Sn": 2.51, "Mg–Ni": 2.58, "La–Ni": 3.29}, "neighbours": {"La": "8 Ni (4 at 3.29 and 4 at 3.42 Å), 6 Sn (4 at 3.35 and 2 at 3.48 Å) and 2 Mg at 3.48 Å [1 more Sn at 3.69 Å]", "Mg": "4 Ni at 2.58 Å, 4 Sn at 3.14 Å and 4 La at 3.48 Å [distorted cuboctahedron]", "Ni1 and Ni2": "4 Sn at 2.56 Å, 4 Ni at 3.14 Å and 4 La at 3.29 Å", "Ni3": "3 Sn (1 at 2.51 and 2 at 2.58 Å), 2 Mg at 2.58 Å and 4 La at 3.42 Å", "Sn1": "4 Ni at 2.58 Å, 4 Mg at 3.14 Å and 4 La at 3.48 Å [distorted cuboctahedron]", "Sn2": "5 Ni (1 at 2.51 and 4 at 2.56 Å) and 4 La at 3.35 Å [1 more La at 3.69 Å]"}, "lowest_mixture_of_other_formulas": [{"formula": "La4Ni2Sn5", "space_group": "C2/m", "share_of_atoms": 0.367, "formation_energy_eV_per_atom": -0.776, "structure_is_by_analogy": true}, {"formula": "LaNi2Sn2", "space_group": "P2_1/m", "share_of_atoms": 0.333, "formation_energy_eV_per_atom": -0.578, "structure_is_from": "OQMD"}, {"formula": "MgNi2", "space_group": "P6_3/mmc", "share_of_atoms": 0.3, "formation_energy_eV_per_atom": -0.167, "structure_is_from": "the Materials Project"}], "energy_above_that_mixture_meV_per_atom": 25}, "structure": {"cell": {"a": 4.446, "c": 10.187}, "sites": [["La", "2g", 0, 0.5, 0.2622], ["Mg", "1a", 0, 0, 0], ["Ni", "1c", 0.5, 0.5, 0.5], ["Ni", "1d", 0, 0, 0.5], ["Ni", "2g", 0, 0.5, 0.8711], ["Sn", "1b", 0.5, 0.5, 0], ["Sn", "2g", 0, 0.5, 0.6245]], "relaxed_in": "r²SCAN", "before_relaxation": {"source": "a calculated one from the Alexandria database", "space_group": "P-4m2", "cell": {"a": 4.466, "c": 10.27}, "sites": [["La", "2g", 0, 0.5, 0.2619], ["Mg", "1a", 0, 0, 0], ["Ni", "1c", 0.5, 0.5, 0.5], ["Ni", "1d", 0, 0, 0.5], ["Ni", "2g", 0, 0.5, 0.8707], ["Sn", "1b", 0.5, 0.5, 0], ["Sn", "2g", 0, 0.5, 0.6251]]}}, "notes_on_the_results": {"notes": ["The formation energy is relative to double hcp La, hcp Mg, ferromagnetic fcc Ni and grey Sn.", "No lower state came from starting with parallel or opposed spins."]}, "run_times": {"relaxation_and_ground_state": ["The learned potential PET-OMat, first guess at the structure, which DFT may not use (10 atoms): 7 s on 4 vCPUs (Intel Xeon).", "r²SCAN single point, 9 runs (10 atoms): from 11 s (75 k-points, spin-polarised) to 30 s (432 k-points) on 4 vCPUs (AMD EPYC), summing to 3.0 min.", "r²SCAN single point, 3 runs (20 atoms, spin-polarised, light settings): from 30 s (98 k-points) to 73 s (128 k-points) on 16 vCPUs (AMD EPYC), summing to 2.3 min.", "r²SCAN relaxation (10 atoms, 196 k-points, 6 steps): 15 s on 16 vCPUs (AMD EPYC).", "r²SCAN single point with band energies (10 atoms, 256 k-points, bands at 115 k-points): 16 s on 16 vCPUs (AMD EPYC).", "r²SCAN single point with density of states (10 atoms, 147 k-points, 1,176-point k-mesh for the density of states): 15 s on 16 vCPUs (AMD EPYC).", "r²SCAN+SOC single point with density of states (10 atoms, 147 k-points, 1,176-point k-mesh for the density of states): 47 s on 16 vCPUs (AMD EPYC).", "Together these used 74 vCPU-minutes."]}}